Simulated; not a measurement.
{"formula": "Cu2ZnSiSe2S2", "space_group": "Fmm2", "property": "Seebeck coefficient against doping and temperature", "of": {"carriers": "electrons"}, "method": {"name": "Boltzmann equation at a constant relaxation time, on r²SCAN's bands with spin–orbit coupling", "program": "The DFT code and BoltzTraP2 26.3.1"}, "notes": ["BoltzTraP2 interpolated the bands from 295 k-points that symmetry leaves distinct, and misses further points near the edges by about 1 meV.", "Each mass is that of one parabolic band with as many electrons and the same conductivity or Seebeck coefficient.", "The values without an axis are for grains of all orientations side by side.", "While one sign of carrier conducts, the coefficient depends on how the relaxation time changes with energy, and not on its length. The second set of values has scattering in proportion to the density of states, which in doped crystals missed measurements by more, nearly always falling short, and sometimes had the wrong sign.", "Doping only moves the Fermi level in the static crystal's bands, which is crude at 10²¹ per cm³. Phonon drag and polarons are left out, and whether the crystal can be so doped or so heated isn't calculated.", "The remaining notes are on the crystal's structure and ground state.", "r²SCAN puts Cu's and Ag's filled d levels too high, so such a compound's gap is typically 0.6 to 1.1 eV too narrow, and can close."], "caution": "Some of these results are doubtful; see the notes after them.", "structure": {"cell": {"a": 7.535, "b": 7.652, "c": 10.792}, "sites": [["Cu", "8b", 0.25, 0.25, 0], ["Zn", "4a", 0, 0, 0.2303], ["Si", "4a", 0, 0, 0.7315], ["Se", "8c", 0, 0.2376, 0.8604], ["S", "8d", 0.232, 0, 0.6124]], "relaxed_in": "r²SCAN", "starting_structure": "a calculated one from the Open Quantum Materials Database"}, "values": {"net_doping_per_cm3": [1e+18, 1e+19, 1e+20, 1e+21], "seebeck_coefficient_microvolt_per_K": {"300 K": [-285, -116, -46, null], "600 K": [-382, -198, -98, null], "900 K": [-463, -276, -153, null]}, "seebeck_coefficient_with_scattering_by_density_of_states_microvolt_per_K": {"300 K": [-232, -74, 20, null], "600 K": [-318, -134, 2, null], "900 K": [-373, -182, -26, null]}, "seebeck_coefficient_by_axis_microvolt_per_K": {"a": {"300 K": [-286, -117, -50, null], "600 K": [-386, -203, -108, null], "900 K": [-475, -289, -170, null]}, "b": {"300 K": [-284, -114, -44, null], "600 K": [-378, -193, -94, null], "900 K": [-456, -268, -146, null]}, "c": {"300 K": [-284, -116, -43, null], "600 K": [-381, -196, -91, null], "900 K": [-456, -268, -137, null]}}, "conductivity_over_relaxation_time_1e18_per_ohm_m_s": {"300 K": [0.14, 1.3, 9.1, null], "600 K": [0.12, 1.2, 8.8, null], "900 K": [0.11, 1.0, 8.1, null]}, "conductivity_over_relaxation_time_by_axis_1e18_per_ohm_m_s": {"a": {"300 K": [0.14, 1.4, 10, null], "600 K": [0.13, 1.3, 10, null], "900 K": [0.12, 1.1, 9.7, null]}, "b": {"300 K": [0.15, 1.4, 9.1, null], "600 K": [0.13, 1.2, 8.7, null], "900 K": [0.11, 1.1, 8.0, null]}, "c": {"300 K": [0.12, 1.1, 7.8, null], "600 K": [0.11, 1.0, 7.4, null], "900 K": [0.09, 0.87, 6.6, null]}}, "undoped_seebeck_coefficient_microvolt_per_K": {"900 K": -442}, "undoped_seebeck_coefficient_with_scattering_by_density_of_states_microvolt_per_K": {"900 K": -655}, "undoped_seebeck_coefficient_by_axis_microvolt_per_K": {"a": {"900 K": -321}, "b": {"900 K": -545}, "c": {"900 K": -500}}, "undoped_conductivity_over_relaxation_time_1e18_per_ohm_m_s": {"900 K": 0.0043}, "undoped_conductivity_over_relaxation_time_by_axis_1e18_per_ohm_m_s": {"a": {"900 K": 0.0052}, "b": {"900 K": 0.0042}, "c": {"900 K": 0.0035}}, "undoped_carriers_of_each_sign_per_cm3": {"900 K": 3.3e+16}, "fermi_level_above_the_conduction_band_bottom_eV": {"300 K": [-0.02, 0.07, 0.31, null], "600 K": [-0.1, 0.04, 0.28, null], "900 K": [-0.21, -0.02, 0.24, null]}, "conductivity_mass_in_electron_masses": {"300 K": [0.21, 0.22, 0.31, null], "600 K": [0.23, 0.24, 0.32, null], "900 K": [0.27, 0.28, 0.35, null]}, "seebeck_mass_in_electron_masses": {"300 K": [0.19, 0.2, 0.33, null], "600 K": [0.21, 0.22, 0.38, null], "900 K": [0.26, 0.28, 0.45, null]}, "highest_power_factor_over_relaxation_time_1e10_W_per_m_K2_s": {"300 K": 4.8, "600 K": 19, "900 K": 41}, "doping_at_that_power_factor_per_cm3": {"300 K": 5e+20, "600 K": 5e+20, "900 K": 6e+20}, "seebeck_coefficient_at_that_power_factor_microvolt_per_K": {"300 K": -40, "600 K": -77, "900 K": -107}, "with_a_coefficient_of_at_least_100_microvolt_per_K": {"highest_power_factor_over_relaxation_time_1e10_W_per_m_K2_s": {"300 K": 1.7, "600 K": 7.5}, "doping_at_that_power_factor_per_cm3": {"300 K": 7e+18, "600 K": 8e+19}, "seebeck_coefficient_at_that_power_factor_microvolt_per_K": {"300 K": -134, "600 K": -100}}, "gap_of_these_bands_eV": 1.21}, "ground_state": {"method": "r²SCAN", "program": "dft", "energy_above_hull_meV_per_atom": 14, "magnetic_order": "none"}, "notes_on_the_results": {"notes": ["The bands have a gap of 1.21 eV, against a gap of 1.21 eV without spin–orbit coupling.", "Within 0.3 eV of their bottom, the conduction bands have minima at Γ (one valley).", "The undoped values hang on the gap, and the coefficient above all on the assumption that electrons and holes have the same relaxation time. At 900 K they hold only for a perfect crystal, since a real one's defects can outnumber so few carriers. At 300 and 600 K the gap is too wide for the sums to give them.", "A null Seebeck coefficient at one doping is where the Fermi level would lie over 0.5 eV beyond the gap, which wasn't calculated.", "The highest power factor is sought among the dopings of 10¹⁷ to 10²¹ per cm³ that give the coefficient the carriers' own sign, and leave the Fermi level within 0.5 eV of the gap. At 300, 600 and 900 K it is still rising at one of those limits. At 300 and 600 K its coefficient is under 100 μV/K in size, so the carriers' own conduction of heat would leave a poor thermoelectric."], "on_the_method": {"known_error": "In our only tests with gaps over 1 eV in r²SCAN, on three oxides and TiCoSb, whose gaps reach 2.2 eV, it fell short of all 14 measured coefficients, typically by a third."}}, "run_times": {"this_property": ["r²SCAN+SOC single point with band energies, 3 runs (8 atoms, 75 k-points): from 21 s (bands at 48 k-points) to 42 s (bands at 158 k-points) on 16 vCPUs (AMD EPYC), summing to 96 s.", "r²SCAN+SOC single point with band energies (8 atoms, 75 k-points, bands at 4 k-points): 28 s on 4 vCPUs (AMD EPYC).", "BoltzTraP2, band interpolation and Boltzmann transport (8 atoms, 12 bands, 295 irreducible k-points): 22 s on 4 vCPUs (AMD EPYC).", "BoltzTraP2, band interpolation and search for valleys (8 atoms, 12 bands, 295 irreducible k-points): 20 s on 4 vCPUs (AMD EPYC).", "Together these used 30 vCPU-minutes."]}}